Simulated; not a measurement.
{"formula": "KEuZnS3", "space_group": "Cmcm", "property": "magnetic ground state among collinear orders", "method": {"name": "r²SCAN+rVV10", "program": "dft", "known_error": "On compounds whose moments are Eu's in our tests, it told rightly whether a magnet has a net moment or is an antiferromagnet in 40 of 65, gave a net moment to 25 of the 51 antiferromagnets, and gave moments to all 6 that have no magnetic order. Its competing phases and elements may have used any of our builds. Put on one zero, their energies agreed within 0.13 meV per atom in nine of ten, but about one magnetic run in fifty ended in another state."}, "notes": ["The moments are spins alone, and a site's is that within a sphere whose radius is about 0.4 of its atom's shortest bond.", "A label such as S1 counts that element's sites, in the structure's order.", "The polarisation is averaged over about 0.1 eV.", "r²SCAN can make the volume of a compound of divalent Eu 5% too small. It also binds trivalent Eu too weakly, by about 0.6 eV for each Eu atom beyond its usual error, in our test against measurement."], "caution": "Some of these results are doubtful; see the notes after them.", "structure": {"cell": {"a": 4.033, "b": 13.679, "c": 10.833}, "sites": [["K", "4c", 0, 0.257, 0.25], ["Eu", "4a", 0, 0, 0], ["Zn", "4c", 0, 0.5374, 0.25], ["S", "4c", 0, 0.9384, 0.25], ["S", "8f", 0, 0.372, 0.5711]], "relaxed_in": "r²SCAN+rVV10", "starting_structure": "a guess, made by putting other elements into a structure that a learned potential had relaxed, and scaling its cell"}, "values": {"magnetic_order": "ferromagnetic", "kind_of_order_is_decided_in_this_method": false, "net_moment_μB_per_formula_unit": 6.0, "magnetisation_T": 0.47, "site_moments_μB": {"Eu": 6.32, "S1": -0.05, "S2": -0.12}, "spin_polarisation_at_fermi_level_percent": 100, "whole_band_gap_of_the_insulating_spin_eV": 3.42, "list_of_orders": [{"order": "parallel spins", "energy_meV_per_magnetic_atom": 0}, {"order": "spins opposed in none of the Eu–Eu pairs at 4.03 Å, none at 5.42 Å and all at 7.13 Å", "energy_meV_per_magnetic_atom": 0.8}, {"order": "spins opposed in none of the Eu–Eu pairs at 4.03 Å, half at 5.42 Å and none at 7.13 Å", "energy_meV_per_magnetic_atom": 2.9}, {"order": "spins opposed in none of the Eu–Eu pairs at 4.03 Å, half at 5.42 Å and all at 7.13 Å", "energy_meV_per_magnetic_atom": 2.9}, {"order": "spins opposed in none of the Eu–Eu pairs at 4.03 Å, all at 5.42 Å and none at 7.13 Å", "energy_meV_per_magnetic_atom": 5.7}]}, "ground_state": {"method": "r²SCAN+rVV10", "program": "dft", "energy_above_hull_meV_per_atom": 49}, "notes_on_the_results": {"notes": ["By their coarse meshes of k-points, the list's energies can be several meV off.", "Its Eu has a moment of about 6 μB, which marks it as trivalent, or nearly so. The real trivalent ion has no moment in its ground state, since its orbital moment, which is left out here, cancels its spin. r²SCAN+rVV10 also puts its one empty majority-spin 4f level at or just above the Fermi level, which closes any real gap or makes it far too narrow.", "The magnetic order is undecided, since the lowest states are too close to rank with confidence. One of them has opposed spins and no net moment, and the values are for another. The pairs that S bridges at over 140° are Eu–S–Eu at 5.42 Å (145°).", "This is the lowest state found from 15 collinear starts. The list's distances and energies, per Eu, are from rougher runs with fewer k-points, on the structure relaxed from parallel spins. With the full k-points, and relaxed only where that promised a gain, the best other state lies 0.4 meV per Eu higher. The list leaves out further states, from +8.5 up.", "It is a half-metal, with its gap in the minority spin. r²SCAN puts europium's filled 4f states too high, which often closes a gap, and then makes its magnetic order and spin polarisation unreliable. In that functional the crystal's electrons nearly fill whole bands, so the real one may well be a semiconductor.", "r²SCAN+rVV10 can choose the wrong magnetic order in a metal."]}}